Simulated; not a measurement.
{"what": "the Si 2p, Ti 2p and O 1s XPS lines at a defect", "defect": "a vacancy of O", "place": "1.9 Å from the electrode's outer plane at interface 2", "stack": "amorphous SiO₂ between TiN(001) electrodes with 1.7 more O per nm²", "series": ["XPS lines: A vacancy of O, in a stack of amorphous SiO₂ between TiN(001) electrodes with 1.7 more O per nm², by its depth", "XPS lines: A vacancy of O at the interface, for amorphous SiO₂ between electrodes, by the electrode"], "model": "The clean cell has 266 atoms and an area of 116 Å², with sides of 10.8 and 10.8 Å. It repeats the electrode and the oxide with no vacuum, so it's a shorted capacitor with two interfaces, whose outer planes of metal are 20.8 Å apart. The electrode is 5 atomic planes of rock-salt TiN(001). It has r²SCAN's lattice. The oxide has 2 O atoms beyond its formula for each interface. The learned potential PET-MAD melted the oxide and cooled it over 19 ps to its bulk's density, with springs that kept the electrode whole, the silica fully bonded and the layers from mixing. r²SCAN took the lowest of 2 such stacks, tried 14 local disturbances on it (none of the last round lowered it by over 0.06 eV), and relaxed its atoms and period. It is one model, and a real interface has many structures. A barrier comes from a straight line through the oxide's inner potentials, extended towards the metal, though in a glass they can bend. ", "method": "XPS binding energies by ΔSCF in VASP 6.6.1, with plane waves to 420 eV and PAW potentials, in the meta-GGA r²SCAN, the meta-GGA LAK and the GGA PBEsol, each self-consistent. A binding energy is the total energy with one core electron taken from one atom, less the ground state's, with the atoms held. The valence electrons relax about the hole. The hole is spherical and has no spin, and the other core electrons are frozen, so there are no multiplets, spin–orbit splittings, satellites or widths. The structures were relaxed beforehand in our DFT code's r²SCAN. The runs have the one k-point (¼, ¼, 0), 0.2 eV of Gaussian smearing and no spin. The electron goes to the Fermi level, so the cell stays neutral. The hole's periodic images are removed by this study's own model of a Gaussian charge between grounded plates, with the oxide's calculated optical permittivity. The metal's electrons screen the hole, partly on its own atom, whose gain is counted in the bands within about 1 eV of the Fermi level. Holes are made only in the metal and within about 5.5 Å of it, since in so small a cell a further one and its images can pull the oxide's conduction band down to the Fermi level. The defect has the lowest form that a search found near its site, from starts that were built by rule or proposed by learned potentials. It's named as it was built, and its bonds show what it became. Only a few of the added and near atoms have a hole. Most near ones were picked for a bond to an added atom or for the largest change of their potential in our DFT code, so they aren't typical. The Fermi level sets its charge. Its own images are removed by that model too, with the static permittivity and a charge that is fitted to the far atoms' levels. The PAW files are N, O, Si_GW and Ti_sv. Where mixing didn't settle, a run went on by direct minimisation, and any error from FEXCP is that first try's.", "known_errors": "Against measurements, this study's HSE06 values (r²SCAN's at metals) were off on average by 0.32 eV (28.4%) in 55 shifts of atoms at interfaces or defects (with the right sign in 50 of the 51 of 0.3 eV or more), 0.33 eV (12.1%) in 16 shifts between layers (with the right sign in 16 of the 16 of 0.3 eV or more) and 0.42 eV (42% of a typical shift of 1 eV) in 38 lines counted from another element's or from a metal's Fermi level. Our marks are 25% with nine right signs in ten for each of the first two groups, and 0.5 eV for the third. By those, the first misses. Without GeO₂'s values, whose miss led us to change Ge's PAW file, the first group was 0.29 eV (26.6%) off, and the first misses. 49 more measured values have no calculated one. A measured peak's assignment to a bonding is itself often inferred, and some were measured on another shell, as Ga's and Ge's 3d. Of the shifts in the first two groups, Si's 36 were 0.20 eV (10.8%) off; O's 12 were 0.50 eV (32.1%) off. As a test of the frozen core, HSE06's shifts between gas molecules were set against all-electron ΔSCF in PySCF: Si 2p was, on average over 5 shifts, 0.26 eV (12%) too large; Ti 2p was, in one shift, 0.29 eV (7%) too large; O 1s was, on average over 15 shifts, 0.02 eV (1%) off. The oxide's binding energies include this model's interface dipole, and are probably too high: against 18 measurements, such stacks' barriers for electrons in our DFT code's HSE06 were 0.8 eV off on average (25%) with oxidised interfaces and 1.3 eV (42%) with stoichiometric ones, mostly too low. In r²SCAN, in two stacks on Ru, a 4 × 4 mesh of k-points lowered the metal's line by 0.12 to 0.13 eV, which can be most of a metal atom's shift, and six of the oxide's by up to 0.06 eV (6% of a shift of 1 eV). In four stacks, twice the area moved eight of the oxide's lines by −0.07 to +0.12 eV. It raised most those whose hole draws part of an electron into the oxide, as happens where the barrier is low. ", "conventions": "A shift is positive where the binding energy is higher, and counts from a layer's mean line in the clean stack: Si 2p and O 1s from that of the amorphous SiO₂ and Ti 2p from that of the electrode. A mean line is that of the layer's regular inner atoms, with their mean initial state and the mean screening of up to three of them. In the oxide they are those 3 to 5.5 Å from the metal, which screens them more than it would a thick film, and so unevenly that this zero is uncertain by a few tenths of an eV. A shift's initial-state part is that of the core's Kohn–Sham level in the ground state, and its final-state part is the rest, which comes from how the hole is screened. Each binding energy is calculated as a difference from the same line in a gas, and put on an absolute scale by the measured Si 2p at 107.3 eV in SiH₄ (as given in Ozaki, arXiv:1607.05544, 2016), Ti 2p₃/₂ at 465.4 eV in TiCl₄ (as given in Kahk, Faraday Discuss., 236, 364, 2022) and O 1s at 539.9 eV in H₂O (as given in Huang, J. Chem. Theory Comput., 20, 7990, 2024). A shift uses no measured value. Bader charges are our DFT code's, in r²SCAN, without the hole. Atoms keep their numbers in the clean stack. A depth counts from the plane that divides two layers, which an interface's own atoms can lie on either side of. Added atoms follow the last. A change is an atom's binding energy with the defect, less its own in the clean stack. Places in Å count from the defect's centre, with z across the layers.", "mean_lines_of_the_clean_stack": [{"line": "Ti 2p", "layer": "electrode", "inner_atoms": 13, "of_which_a_hole_counts_in_the_mean": 1, "shift_eV": "the zero", "Ti 2p₃/₂ binding energy from the Fermi level, eV": {"r²SCAN": 455.09, "LAK": 454.97, "PBEsol": 455.55}, "standard_deviation_of_their_initial_state_shifts_in_PBEsol_eV": 0.05}, {"line": "Si 2p", "layer": "amorphous SiO₂", "inner_atoms": 13, "of_which_a_hole_counts_in_the_mean": 3, "shift_eV": "the zero", "Si 2p binding energy from the Fermi level, eV": {"r²SCAN": 103.73, "LAK": 103.95, "PBEsol": 103.39}, "standard_deviation_of_their_initial_state_shifts_in_PBEsol_eV": 0.28, "part of the line that is screening by the other layers, in the continuum model, eV": -0.71}, {"line": "O 1s", "layer": "amorphous SiO₂", "inner_atoms": 26, "of_which_a_hole_counts_in_the_mean": 3, "shift_eV": "the zero", "O 1s binding energy from the Fermi level, eV": {"r²SCAN": 532.74, "LAK": 532.86, "PBEsol": 532.63}, "standard_deviation_of_their_initial_state_shifts_in_PBEsol_eV": 0.2, "part of the line that is screening by the other layers, in the continuum model, eV": -0.71}], "the_same_atoms_in_the_clean_stack": [{"atom": "Si205", "place": "3.0 Å into the amorphous SiO₂ from the electrode's outer plane at interface 2", "bonds_angstrom": {"O150": 1.58, "O266": 1.607, "O265": 1.631, "O229": 1.669}, "bader_charge": 3.35, "Si 2p shift, eV": {"r²SCAN": -0.71, "LAK": -0.72, "PBEsol": -0.67}, "parts_of_PBEsol's_shift_eV": {"initial_state": -0.45, "final_state": -0.22}, "Si 2p binding energy from the Fermi level, eV": {"r²SCAN": 103.01, "LAK": 103.23, "PBEsol": 102.72}, "its_gain_of_electrons_with_the_hole_in_r²SCAN": 0.0}, {"atom": "Ti5", "place": "in the electrode's outer plane at interface 2", "bonds_angstrom": {"O150": 1.871, "N11": 2.103, "N1": 2.104, "N3": 2.144, "N2": 2.168, "N27": 2.197}, "bader_charge": 2.03, "Ti 2p shift, eV": {"r²SCAN": 0.73, "LAK": 0.78, "PBEsol": 0.6}, "parts_of_PBEsol's_shift_eV": {"initial_state": 0.5, "final_state": 0.1}, "Ti 2p₃/₂ binding energy from the Fermi level, eV": {"r²SCAN": 455.82, "LAK": 455.75, "PBEsol": 456.14}}, {"atom": "O266", "place": "3.9 Å into the amorphous SiO₂ from the electrode's outer plane at interface 2", "bonds_angstrom": {"Si205": 1.607, "Si179": 1.61}, "bond_angles_degrees": [134], "bader_charge": -1.68, "O 1s shift, eV": {"r²SCAN": -0.16, "LAK": -0.17, "PBEsol": -0.13}, "parts_of_PBEsol's_shift_eV": {"initial_state": -0.31, "final_state": 0.18}, "O 1s binding energy from the Fermi level, eV": {"r²SCAN": 532.58, "LAK": 532.69, "PBEsol": 532.5}, "its_gain_of_electrons_with_the_hole_in_r²SCAN": 0.0}], "with_the_defect": [{"place": "1.9 Å into the amorphous SiO₂ from the electrode's outer plane at interface 2", "new_bonds_angstrom": {"Ti5–Si205": 2.78}, "atoms_with_a_hole": [{"atom": "Si205", "which": "1.2 Å from the defect's centre", "place": "2.6 Å into the amorphous SiO₂ from the electrode's outer plane at interface 2", "bonds_angstrom": {"O266": 1.656, "O265": 1.681, "O229": 1.739, "Ti5": 2.781}, "bader_charge": 2.02, "Si 2p shift, eV": {"r²SCAN": -2.19, "LAK": -2.24, "PBEsol": -1.97}, "parts_of_PBEsol's_shift_eV": {"initial_state": -0.98, "final_state": -0.99}, "Si 2p binding energy from the Fermi level, eV": {"r²SCAN": 101.53, "LAK": 101.71, "PBEsol": 101.42}, "its_gain_of_electrons_with_the_hole_in_r²SCAN": 0.01, "change_eV": {"r²SCAN": -1.48, "LAK": -1.52, "PBEsol": -1.29}, "parts_of_PBEsol's_change_eV": {"initial_state": -0.52, "final_state": -0.77}}, {"atom": "Ti5", "which": "1.9 Å from the defect's centre", "place": "in the electrode's outer plane at interface 2", "bonds_angstrom": {"N1": 2.114, "N3": 2.115, "N11": 2.116, "N2": 2.148, "N27": 2.156, "Si205": 2.781}, "bader_charge": 1.85, "Ti 2p shift, eV": {"r²SCAN": 0.29, "LAK": 0.36, "PBEsol": 0.17}, "parts_of_PBEsol's_shift_eV": {"initial_state": 0.17, "final_state": 0.0}, "Ti 2p₃/₂ binding energy from the Fermi level, eV": {"r²SCAN": 455.39, "LAK": 455.33, "PBEsol": 455.71}, "change_eV": {"r²SCAN": -0.43, "LAK": -0.42, "PBEsol": -0.43}, "parts_of_PBEsol's_change_eV": {"initial_state": -0.32, "final_state": -0.11}}, {"atom": "O266", "which": "2.4 Å from the defect's centre", "place": "3.7 Å into the amorphous SiO₂ from the electrode's outer plane at interface 2", "bonds_angstrom": {"Si179": 1.61, "Si205": 1.656}, "bond_angles_degrees": [138], "bader_charge": -1.68, "O 1s shift, eV": {"r²SCAN": -0.99, "LAK": -0.99, "PBEsol": -0.94}, "parts_of_PBEsol's_shift_eV": {"initial_state": -0.69, "final_state": -0.25}, "O 1s binding energy from the Fermi level, eV": {"r²SCAN": 531.75, "LAK": 531.87, "PBEsol": 531.69}, "its_gain_of_electrons_with_the_hole_in_r²SCAN": 0.0, "change_eV": {"r²SCAN": -0.83, "LAK": -0.82, "PBEsol": -0.81}, "parts_of_PBEsol's_change_eV": {"initial_state": -0.38, "final_state": -0.43}}], "near_atoms_angstrom": {"Si205": [-0.49, -0.92, -0.68], "Ti5": [0.17, -0.04, 1.87], "O265": [0.75, -1.53, -1.64], "O266": [-1.62, -0.42, -1.79], "O229": [-1.4, -2.3, -0.14], "N3": [-1.9, -0.45, 2.01], "N1": [-0.25, 2.03, 1.96], "N11": [2.24, 0.4, 1.87], "N2": [0.64, -2.14, 1.92], "O191": [1.29, 2.72, -0.22], "O252": [0.01, 2.02, -2.47], "Ti26": [1.73, 2.46, 1.61], "Ti13": [-1.35, -2.54, 1.97], "Ti6": [-2.29, 1.65, 2.08], "Si254": [0.61, 3.23, -1.59], "Ti22": [2.68, -1.72, 2.02], "Si169": [1.45, -2.93, -2.0]}, "PBEsol's initial-state changes of the near atoms' lines, with no hole, eV": {"Si205 2p": -0.52, "Ti5 2p": -0.32, "O265 1s": -0.4, "O266 1s": -0.38, "O229 1s": -0.39, "N3 1s": 0.08, "N1 1s": 0.08, "N11 1s": 0.06, "N2 1s": 0.07, "O191 1s": 0.02, "O252 1s": -0.07, "Ti26 2p": 0.0, "Ti13 2p": -0.04, "Ti6 2p": 0.02, "Si254 2p": -0.07, "Ti22 2p": 0.02, "Si169 2p": -0.15}}], "agreement_of_the_functionals_on_the_changes": {"margin": 0.1, "all methods": {"on_each_atom's_sign": {"agree": 3, "disagree": 0}, "on_each_pair's_order": {"agree": 3, "disagree": 0}}, "LAK against r²SCAN": {"on_each_atom's_sign": {"agree": 3, "disagree": 0}, "on_each_pair's_order": {"agree": 3, "disagree": 0}, "mean_difference": -0.00667, "mean_absolute_difference_as_percent_of_the_mean_size": 2.2, "mean_absolute_difference_in_changes_between_atoms_as_percent_of_their_mean_size": 4.8}, "PBEsol against r²SCAN": {"on_each_atom's_sign": {"agree": 3, "disagree": 0}, "on_each_pair's_order": {"agree": 3, "disagree": 0}, "mean_difference": 0.07, "mean_absolute_difference_as_percent_of_the_mean_size": 7.7, "mean_absolute_difference_in_changes_between_atoms_as_percent_of_their_mean_size": 18.1}}, "median minutes for one hole on 32 CPUs, with each functional starting from the last one's orbitals": {"PBEsol": 11.8, "r²SCAN": 6.2, "LAK": 6.0}, "run_times": ["single points of the ground state in VASP, in PBEsol, then r²SCAN, then LAK, 2 runs (265 to 266 atoms): 1,498 to 2,598 s each on 32 vCPUs (AMD EPYC, Intel Xeon).", "single points with a core hole in VASP, in PBEsol, then r²SCAN, then LAK, 13 runs (265 to 266 atoms): 973 to 2,036 s each on 32 vCPUs (AMD EPYC, Intel Xeon)."]}